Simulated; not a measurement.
{"formula": "Fe2B2O5", "space_group": "P-1", "property": "a magnetic insulator's quasiparticle gap, and each spin's band edges", "method": {"name": "spin-polarised G₀W₀, starting from the crystal as relaxed in r²SCAN+U (U = 2.5 eV on Fe)", "program": "VASP 6.6.1; our DFT code", "settings": {"start": "r²SCAN"}, "as_run": ["G₀W₀ from r²SCAN, by VASP, on its structure and magnetic order from r²SCAN+U, with the screening's full dependence on frequency and without spin–orbit coupling or phonons. The d orbitals of Fe are filled as in the ground state, but neither r²SCAN nor G₀W₀ has a U.", "The shifts are those of like states in self-consistent r²SCAN+U, at the edges' k-points and others near them in energy. That run has a U of 4 eV, starts from the collinear filling of the d orbitals, and tries no other."], "by_quantity": ["band gap, least direct gap: G₀W₀ from r²SCAN", "band gap: G₀W₀ from r²SCAN with spin–orbit coupling"], "spin_orbit_shift_from": {"band gap": "r²SCAN+U"}, "in_general": "One step of many-body perturbation theory corrects each spin's band edges, in the ground state's magnetic order. Multiplets and phonons are left out, as is spin–orbit coupling unless named. Against 15 magnets' measured, mostly optical gaps, G₀W₀ from r²SCAN missed by 0.35 eV on average. From HSE06 it was near for Mn²⁺, and otherwise 0.8–1.8 eV too wide. In one more, nearly gapless in r²SCAN, both were far too narrow. VASP calculates every self-energy. Our own scripts extrapolate its results in mesh and basis, carry the basis's effect from state to state by a fit, interpolate between k-points, and add spin–orbit shifts from r²SCAN+U, or else PBEsol+U.", "caveats": ["In tests on several magnets, a second GW code with other pseudopotentials gave gaps up to 0.6 eV wider or narrower, which the stated numerical error doesn't cover."]}, "notes": ["G₀W₀ from r²SCAN, by VASP, on its structure and magnetic order from r²SCAN+U, with the screening's full dependence on frequency and without spin–orbit coupling or phonons. The d orbitals of Fe are filled as in the ground state, but neither r²SCAN nor G₀W₀ has a U."], "caution": "Some of these results are doubtful; see the notes after them.", "structure": {"cell": {"a": 3.265, "b": 6.134, "c": 9.395, "alpha": 104.11, "beta": 90.67, "gamma": 91.83}, "sites": [["Fe", "2i", 0.2373, 0.3636, 0.101], ["Fe", "2i", 0.2652, 0.7908, 0.6373], ["B", "2i", 0.3038, 0.3204, 0.6454], ["B", "2i", 0.3349, 0.8748, 0.1692], ["O", "2i", 0.2139, 0.0866, 0.1792], ["O", "2i", 0.2355, 0.2728, 0.4994], ["O", "2i", 0.2556, 0.5255, 0.7387], ["O", "2i", 0.262, 0.6904, 0.0571], ["O", "2i", 0.4408, 0.1419, 0.7032]], "relaxed_in": "r²SCAN+U (U = 2.5 eV on Fe)", "starting_structure": "a calculated one from the Materials Project"}, "values": {"band_gap_by_G₀W₀_from_r²SCAN_in_eV": 2.9, "least_direct_gap_within_one_spin_by_G₀W₀_from_r²SCAN_in_eV": 2.9, "splitting_of_the_conduction_edge_between_the_spins_by_G₀W₀_from_r²SCAN_in_eV": 0, "splitting_of_the_valence_edge_between_the_spins_by_G₀W₀_from_r²SCAN_in_eV": 0, "edges_in_opposite_spins_by_G₀W₀_from_r²SCAN": false, "band_gap_of_the_r²SCAN_run_from_which_G₀W₀_starts_in_eV": 0.82, "margin_from_the_conduction_edge_up_to_the_lowest_empty_d_level_by_G₀W₀_from_r²SCAN_in_eV": 0, "band_gap_by_G₀W₀_from_r²SCAN_with_spin–orbit_coupling_in_eV": 2.9, "splitting_of_the_conduction_edge_between_the_spins_by_G₀W₀_from_r²SCAN_with_spin–orbit_coupling_in_eV": 0, "margin_from_the_conduction_edge_up_to_the_lowest_empty_d_level_by_G₀W₀_from_r²SCAN_with_spin–orbit_coupling_in_eV": 0}, "notes_on_the_results": {"notes": ["Band gap by G₀W₀: 2.90 eV, direct. That is in the zone of the magnetic cell, which is twice as large as the crystal's primitive cell and folds its bands. Other k-points, in another valley or along a flat band, lie so near an edge in energy that whether the gap is direct is too close to tell. In r²SCAN+U the conduction-band bottom lies elsewhere.", "By their charge within the atoms' spheres, the states at the top are 86% Fe d, and those at the bottom 79% Fe d. In these runs r²SCAN's own gap is 0.82 eV. The electrons' permittivity ε∞, in the RPA on r²SCAN's orbitals, is 3.6 on the finest mesh. The quasiparticles' weights Z are 0.64 at the top and 0.66 at the bottom.", "Convergence: meshes of 3 and 16 k-points, with the screening and the empty bands cut off at 100 eV, put the two edge states 3.16 eV apart. Extrapolating the mesh changes that by 0.00 eV, and extrapolating the basis by −0.26 eV. These steps are numerical, and only their sum is G₀W₀'s gap. The basis's effect was found on a coarse mesh, in the chemical cell with parallel spins, with cutoffs of up to 320 eV, and carried to these states by a fit on their orbitals. The gap's numerical error is about ±0.18 eV, mostly from the basis.", "With spin–orbit coupling and the spins along c, the gap is 2.90 eV. The shifts are those of like states in self-consistent r²SCAN+U, at the edges' k-points and others near them in energy. That run has a U of 4 eV, starts from the collinear filling of the d orbitals, and tries no other."], "on_the_method": {"caveats": ["Its least direct gap is in the zone of its magnetic cell, which is larger than the crystal's primitive cell and folds its bands, so an indirect gap can appear direct.", "The gap's numerical error is about ±0.18 eV, mostly from the basis."], "uncertainty_of_the_calculation": {"band gap": "0.18 eV"}}}, "run_times": {"this_calculation": ["Our DFT code, r²SCAN+U single point with band energies (36 atoms, 120 k-points, bands at 5 k-points, spin-polarised): 45 s on 16 vCPUs (Intel Xeon)."]}}